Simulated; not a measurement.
{"material": "amorphous SiO₂/largely crystalline HfO₂ with an oxide layer of 50% Sc and 50% W", "family": "dipole layers between amorphous silica and largely crystalline hafnia", "design": {"dopant": "W", "codopant": "Sc", "share": 50}, "added_cations_1e14_per_cm2": {"Sc": 3.63, "W": 3.63}, "method": "Learned potentials made this structure. NEP89 quenched the two films, and PET-MAD relaxed them, and then, with every mass set to 25 u, melted the middle of the stack at 5000 K, held it at 3200 K for 4.5 ps, cooled it to 1400 K in 9 ps and then to 100 K, and relaxed it. r²SCAN at 500 eV (PAW, Γ point, dipole correction) then relaxed it for up to 12 steps, towards 0.12 eV/Å. Atoms tagged 0 stayed where the potentials put them, and those tagged 2 moved as one body. The undoped stacks' and crystalline oxides' values were calculated beforehand in the DFT code, with the same PAW files. A threshold shift is the vacuum step of a blank, which is the same stack with a layer of HfO₂, less this stack's.", "check_against_measurements": "This method missed its check: for six elements, differences between mean shifts were 0.32 V off, where 0.25 was allowed and predicting no change gives 0.44. That supports a large change's direction, and not its size. The other quantities are unchecked. Measured with Sc alone, in other stacks: −0.05 V for a whole film of its oxide, with fixed charge taken out (Adachi et al., ECS Transactions 11(4), 157, 2007). No measured shift was compared for W.", "limits": "There is no silicon channel, gate metal or fixed charge, and the layer was put at the interface by hand. The potentials have no explicit long-range electrostatics. PET-MAD's energies favour large dipoles more than r²SCAN's do, so it probably exaggerates differences between layers. The slab's free faces can set its gap. The melt's height is fixed by an assumed volume for each oxide, which the added thickness mostly repeats.", "note": "This is one small glass. Its step scatters from glass to glass by 0.6 to 1.2 V, depending on the layer, so only the mean of many is a prediction. A state's shares are as the DFT code divides it among the atoms, and another division would give other shares.", "zero_of_the_shifts": "The blank only adds HfO₂ to HfO₂, which should shift nothing, yet its vacuum step lies 0.26 ± 0.05 V from that of the stack with no layer, for an unknown cause. So the zero of these shifts is unsure by about that much, and those from the blank were mostly more negative than the measured ones. This layer's mean shift is negative from the blank and positive from the stack with no layer, so the calculation doesn't show which way it moves a threshold.", "threshold_shift_of_all_cells_V": {"mean": -0.121, "standard_error": 0.074, "cells": 128, "mean_from_the_stack_with_no_layer": 0.144}, "r2SCAN": {"vacuum_step_hafnia_less_silica_eV": -1.125, "slab_gap_eV": 3.275, "highest_filled_state_shares": {"O": 0.94, "Si": 0.0, "Hf": 0.06, "Sc": 0.0, "W": 0.0}, "lowest_empty_state_shares": {"O": 0.38, "Si": 0.01, "Hf": 0.03, "Sc": 0.02, "W": 0.55}, "threshold_shift_V": 0.671, "largest_force_left_eV_per_angstrom": 0.107, "dopants": {"Sc": {"effective_coordination_number": 5.16, "oxygen_bond_angstrom": 2.102, "share_of_its_oxygens_on_Si": 0.22, "share_of_its_oxygens_on_Hf": 0.61}, "W": {"effective_coordination_number": 4.5, "oxygen_bond_angstrom": 1.823, "share_of_its_oxygens_on_Si": 0.37, "share_of_its_oxygens_on_Hf": 0.37}}, "Si_O_Si_bridges": 41, "oxygens_on_one_Si": 14, "O_O_bonds": 0}, "structure_from_the_learned_potentials": {"cell_angstrom": [10.5, 10.5, 30.0], "elements": "O O Si Si Si O O O Si O O Si O O Si O Si O Si Si O O O O O Si O Si O O O O Si O Si Si O O Si O O O O Si O O O O O O Si O O Si O O O O O O Si O Si O Si Si O O O Si Si O O O O O O O Hf O O Hf O Hf O Hf Hf O Hf O Hf Hf O O Hf O O O Hf O O O O O O Hf O O Hf O O Hf O O Hf O Hf O Hf O Hf Hf Hf O Hf O Hf O O O Hf O O O O O O O O O Hf O O Hf O O O O Sc O O W O O O O Sc Sc O O O W O O W O W Sc O O", "tags": "11100011100110011011101000011110000000100010011110101111001111101011100022111121112122111221121122212221122111211111211112212211121212112211111211111111111111111111111111", "positions_angstrom": [[2.262, 9.515, 9.931], [7.886, 1.181, 12.961], [0.694, 6.446, 11.211], [5.177, 0.056, 7.003], [10.236, 8.836, 7.389], [8.065, 0.122, 8.702], [2.453, 6.71, 18.999], [0.087, 0.872, 9.942], [1.418, 1.634, 15.547], [1.141, 4.42, 7.782], [4.697, 5.555, 5.822], [5.825, 8.4, 13.941], [3.846, 4.348, 17.677], [2.021, 5.082, 5.418], [1.091, 3.98, 6.216], [1.645, 7.645, 11.757], [8.0, 10.139, 12.652], [6.965, 6.523, 6.966], [9.31, 10.318, 9.75], [4.718, 4.29, 9.532], [1.113, 6.246, 9.65], [5.476, 10.496, 8.566], [9.626, 6.777, 11.443], [4.266, 1.364, 6.604], [8.49, 2.088, 6.973], [3.159, 6.142, 5.948], [2.283, 10.496, 5.632], [5.671, 1.234, 9.753], [5.109, 7.115, 13.179], [3.916, 1.691, 13.173], [5.099, 5.234, 10.863], [9.384, 10.019, 6.593], [2.674, 8.983, 6.146], [4.204, 9.258, 6.724], [2.622, 1.268, 6.616], [8.585, 3.684, 6.629], [8.774, 4.814, 7.81], [2.877, 6.382, 7.535], [1.694, 0.558, 9.686], [6.706, 0.15, 6.397], [2.934, 7.616, 5.264], [1.292, 8.655, 6.978], [10.331, 7.22, 14.948], [8.154, 0.487, 7.124], [1.854, 2.555, 6.038], [8.154, 6.829, 9.336], [3.14, 4.584, 9.405], [6.941, 7.99, 15.112], [4.832, 2.665, 9.599], [9.471, 7.399, 7.196], [3.602, 0.728, 11.851], [7.084, 4.106, 6.039], [8.696, 9.869, 11.182], [2.323, 3.79, 17.475], [2.456, 1.388, 10.898], [6.576, 9.346, 12.864], [10.009, 3.853, 5.783], [5.543, 4.683, 8.186], [4.151, 7.716, 10.855], [8.062, 4.668, 11.02], [8.181, 6.234, 10.835], [6.884, 7.028, 11.44], [2.816, 8.619, 11.189], [2.164, 1.002, 8.176], [5.293, 6.737, 11.546], [2.068, 5.464, 8.599], [1.008, 5.067, 12.063], [4.968, 0.526, 11.045], [6.246, 3.465, 12.956], [8.352, 6.4, 7.828], [6.032, 5.204, 6.712], [10.206, 9.215, 8.969], [9.326, 3.296, 23.091], [1.82, 10.157, 22.472], [10.017, 1.684, 21.377], [0.076, 1.5, 16.392], [2.296, 0.236, 15.373], [2.917, 8.123, 20.988], [3.262, 8.557, 22.921], [1.318, 4.986, 14.653], [7.602, 4.444, 20.979], [10.198, 5.376, 16.041], [9.904, 8.641, 24.736], [5.896, 3.648, 21.733], [1.85, 1.562, 24.397], [3.031, 1.521, 22.734], [8.675, 5.016, 19.17], [4.895, 5.689, 21.542], [6.513, 6.865, 17.315], [4.08, 3.339, 22.887], [8.637, 1.378, 22.887], [0.538, 0.02, 20.748], [0.154, 8.554, 20.418], [6.761, 4.713, 23.632], [5.945, 0.032, 21.767], [10.156, 5.139, 21.041], [9.716, 6.991, 22.85], [7.163, 7.704, 24.662], [5.888, 6.577, 23.711], [2.422, 10.387, 19.42], [9.831, 10.132, 22.596], [1.455, 3.513, 22.598], [1.931, 8.609, 24.551], [6.745, 2.009, 22.422], [8.457, 6.621, 16.471], [0.577, 6.883, 24.311], [1.674, 6.773, 22.612], [1.934, 1.731, 20.986], [6.241, 7.593, 20.686], [2.365, 4.953, 20.831], [1.843, 4.988, 24.62], [3.405, 1.631, 19.517], [4.899, 6.472, 16.275], [4.514, 9.322, 17.339], [6.237, 0.031, 18.443], [4.476, 1.401, 21.128], [8.67, 5.201, 22.852], [10.078, 6.526, 18.903], [0.606, 3.33, 20.732], [4.955, 3.571, 19.827], [1.023, 6.736, 20.477], [2.974, 5.134, 22.912], [0.462, 3.345, 24.292], [7.626, 6.809, 19.389], [8.333, 8.5, 23.257], [9.846, 1.38, 24.579], [3.375, 8.585, 19.039], [9.566, 3.131, 19.43], [9.82, 0.234, 19.058], [7.33, 10.294, 23.255], [3.958, 5.364, 19.619], [9.867, 5.171, 24.632], [6.889, 0.763, 20.092], [5.347, 8.349, 22.474], [7.346, 6.794, 22.269], [2.137, 8.776, 17.329], [3.892, 6.724, 23.972], [4.258, 10.481, 23.159], [7.366, 1.652, 17.577], [5.164, 9.386, 20.001], [9.318, 1.835, 17.915], [8.91, 9.33, 13.827], [1.514, 5.103, 17.048], [0.638, 10.23, 24.185], [9.907, 2.975, 12.173], [7.104, 1.785, 10.222], [1.164, 2.319, 14.082], [6.835, 4.877, 17.965], [3.176, 5.848, 15.535], [7.18, 8.816, 17.98], [5.041, 6.99, 19.033], [3.202, 9.208, 15.936], [5.516, 2.763, 15.619], [2.436, 2.643, 16.336], [7.735, 8.916, 20.984], [3.132, 9.748, 12.347], [5.803, 3.178, 17.67], [7.869, 2.802, 11.701], [4.736, 1.423, 18.061], [9.425, 4.377, 14.366], [9.338, 4.077, 17.254], [4.914, 3.046, 13.981], [2.69, 7.734, 15.057], [9.403, 9.24, 16.631], [8.915, 8.234, 15.324], [1.886, 3.071, 18.88], [0.35, 3.883, 13.367], [8.961, 8.442, 19.178], [3.924, 4.491, 14.139], [4.728, 9.292, 14.759]]}, "structure_after_r2SCAN": {"cell_angstrom": [10.5, 10.5, 30.0], "elements": "O O Si Si Si O O O Si O O Si O O Si O Si O Si Si O O O O O Si O Si O O O O Si O Si Si O O Si O O O O Si O O O O O O Si O O Si O O O O O O Si O Si O Si Si O O O Si Si O O O O O O O Hf O O Hf O Hf O Hf Hf O Hf O Hf Hf O O Hf O O O Hf O O O O O O Hf O O Hf O O Hf O O Hf O Hf O Hf O Hf Hf Hf O Hf O Hf O O O Hf O O O O O O O O O Hf O O Hf O O O O Sc O O W O O O O Sc Sc O O O W O O W O W Sc O O", "tags": "11100011100110011011101000011110000000100010011110101111001111101011100022111121112122111221121122212221122111211111211112212211121212112211111211111111111111111111111111", "positions_angstrom": [[2.234, 9.489, 9.875], [7.924, 1.194, 12.92], [0.686, 6.433, 11.128], [5.177, 0.056, 7.003], [10.236, 8.836, 7.389], [8.065, 0.122, 8.702], [2.296, 6.551, 18.66], [0.078, 0.872, 9.903], [1.302, 1.496, 15.216], [1.141, 4.42, 7.782], [4.697, 5.555, 5.822], [5.774, 8.401, 13.784], [3.659, 4.211, 17.382], [2.021, 5.082, 5.418], [1.091, 3.98, 6.216], [1.663, 7.59, 11.703], [7.993, 10.15, 12.614], [6.965, 6.523, 6.966], [9.31, 10.32, 9.737], [4.702, 4.279, 9.51], [1.081, 6.308, 9.558], [5.476, 10.496, 8.566], [9.63, 6.768, 11.419], [4.266, 1.364, 6.604], [8.49, 2.088, 6.973], [3.159, 6.142, 5.948], [2.283, 10.496, 5.632], [5.64, 1.234, 9.731], [5.048, 7.127, 13.043], [3.844, 1.62, 13.122], [5.112, 5.224, 10.816], [9.384, 10.019, 6.593], [2.674, 8.983, 6.146], [4.204, 9.258, 6.724], [2.622, 1.268, 6.616], [8.585, 3.684, 6.629], [8.774, 4.814, 7.81], [2.877, 6.382, 7.535], [1.672, 0.536, 9.658], [6.706, 0.15, 6.397], [2.934, 7.616, 5.264], [1.292, 8.655, 6.978], [10.193, 7.032, 14.663], [8.154, 0.487, 7.124], [1.854, 2.555, 6.038], [8.145, 6.839, 9.326], [3.123, 4.594, 9.426], [6.866, 7.893, 14.929], [4.789, 2.655, 9.572], [9.471, 7.399, 7.196], [3.574, 0.667, 11.798], [7.084, 4.106, 6.039], [8.71, 9.858, 11.168], [2.151, 3.636, 17.158], [2.43, 1.351, 10.872], [6.552, 9.383, 12.765], [10.009, 3.853, 5.783], [5.543, 4.683, 8.186], [4.148, 7.697, 10.712], [8.05, 4.684, 11.016], [8.179, 6.243, 10.82], [6.877, 7.036, 11.41], [2.808, 8.57, 11.101], [2.164, 1.002, 8.176], [5.281, 6.736, 11.444], [2.068, 5.464, 8.599], [1.021, 4.983, 11.825], [4.956, 0.518, 11.019], [6.16, 3.395, 12.759], [8.352, 6.4, 7.828], [6.032, 5.204, 6.712], [10.206, 9.215, 8.969], [9.147, 3.132, 22.749], [1.641, 9.992, 22.13], [9.842, 1.526, 21.044], [-0.054, 1.37, 16.038], [2.145, 0.094, 15.08], [2.747, 7.944, 20.653], [3.084, 8.393, 22.579], [1.197, 4.816, 14.381], [7.422, 4.277, 20.64], [10.016, 5.151, 15.7], [9.726, 8.476, 24.394], [5.718, 3.476, 21.418], [1.672, 1.398, 24.055], [2.853, 1.356, 22.392], [8.492, 4.857, 18.849], [4.707, 5.507, 21.232], [6.336, 6.716, 17.026], [3.901, 3.174, 22.545], [8.458, 1.213, 22.545], [0.357, -0.137, 20.403], [-0.012, 8.386, 20.063], [6.582, 4.549, 23.29], [5.759, -0.12, 21.444], [9.979, 4.979, 20.719], [9.538, 6.826, 22.508], [6.984, 7.539, 24.32], [5.709, 6.413, 23.369], [2.253, 10.211, 19.111], [9.652, 9.968, 22.254], [1.276, 3.348, 22.256], [1.753, 8.444, 24.209], [6.556, 1.849, 22.124], [8.311, 6.412, 16.18], [0.398, 6.719, 23.969], [1.495, 6.608, 22.27], [1.752, 1.577, 20.652], [6.104, 7.471, 20.351], [2.185, 4.786, 20.479], [1.664, 4.823, 24.278], [3.208, 1.463, 19.183], [4.715, 6.355, 16.004], [4.358, 9.168, 17.069], [6.08, -0.121, 18.139], [4.286, 1.248, 20.793], [8.492, 5.036, 22.51], [9.93, 6.329, 18.564], [0.42, 3.164, 20.392], [4.789, 3.41, 19.503], [0.852, 6.565, 20.134], [2.795, 4.969, 22.57], [0.284, 3.181, 23.95], [7.49, 6.666, 19.062], [8.154, 8.336, 22.915], [9.668, 1.216, 24.237], [3.209, 8.425, 18.718], [9.393, 2.982, 19.088], [9.699, 0.149, 18.72], [7.151, 10.129, 22.913], [3.795, 5.217, 19.308], [9.688, 5.007, 24.29], [6.712, 0.642, 19.789], [5.168, 8.184, 22.132], [7.166, 6.636, 21.928], [1.99, 8.606, 17.001], [3.714, 6.559, 23.63], [4.08, 10.317, 22.817], [7.21, 1.483, 17.283], [5.001, 9.242, 19.68], [9.163, 1.712, 17.551], [8.853, 9.316, 13.812], [1.294, 4.928, 16.765], [0.46, 10.066, 23.843], [9.942, 2.866, 11.761], [7.071, 1.794, 10.175], [1.094, 2.144, 13.731], [6.666, 4.737, 17.678], [2.998, 5.742, 15.261], [7.016, 8.657, 17.671], [4.893, 6.836, 18.72], [3.074, 9.082, 15.635], [5.429, 2.77, 15.427], [2.314, 2.519, 15.993], [7.572, 8.781, 20.646], [3.133, 9.678, 12.268], [5.656, 3.014, 17.464], [7.874, 2.793, 11.629], [4.572, 1.254, 17.764], [9.335, 4.147, 13.984], [9.134, 3.868, 16.895], [4.827, 3.029, 13.798], [2.604, 7.639, 14.698], [9.403, 8.898, 16.59], [8.839, 8.062, 15.177], [1.688, 2.875, 18.527], [0.319, 3.723, 13.031], [8.851, 8.249, 18.775], [3.824, 4.474, 13.856], [4.664, 9.277, 14.575]]}, "run_times": ["melt and quench of 2 cells with the learned potential PET-MAD, 64 runs (170 atoms): 4,254 to 5,451 s each on 4 vCPUs (AMD EPYC).", "r²SCAN relaxation, 128 runs (170 atoms): 150 to 1,060 s each on 16 vCPUs (AMD EPYC, Intel Xeon).", "HSE06 single point, 4 runs (170 atoms): 448 to 1,343 s each on 16 vCPUs (AMD EPYC, Intel Xeon)."]}